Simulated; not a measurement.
{"formula": "CoCrS3", "space_group": "P2_1/m", "property": "refractive index and optical absorption", "method": {"name": "r²SCAN by independent particles, moved to HSE06's gap, without excitons, local fields, phonons or spin–orbit coupling", "program": "dft", "known_error": "In our test on pyrite, in which so large a shift was set by d levels, this method put the edge of absorption over 1 eV too high."}, "notes": ["HSE06 can open a false gap in a magnetic chalcogenide, pnictide or intermetallic compound of V, Cr, Fe, Co or Ni that is really a metal, or make a real gap far too wide: in one of our tests three times the measured one.", "The onsets share the error of HSE06's gap. In our tests on 44 magnetic insulators of 3d metals, HSE06 missed the measured gap, mostly an edge of absorption, by 0.7 eV on average, and was usually too wide.", "Coordinates of k are in the reciprocal axes of the conventional cell.", "The remaining notes are on the crystal's structure and ground state.", "r²SCAN can choose the wrong magnetic order, or give one to a crystal that really has none."], "caution": "Some of these results are doubtful; see the notes after them.", "structure": {"cell": {"a": 5.876, "b": 3.365, "c": 8.476, "beta": 103.63}, "sites": [["Co", "2e", 0.2352, 0.25, 0.4884], ["Cr", "2e", 0.3565, 0.25, 0.8368], ["S", "2e", 0.5393, 0.25, 0.3567], ["S", "2e", 0.7367, 0.25, 0.0016], ["S", "2e", 0.9747, 0.25, 0.6422]], "relaxed_in": "r²SCAN", "starting_structure": "a calculated one from the Alexandria database"}, "values": {"refractive_index_at_long_wavelengths": 3.64, "electronic_permittivity": 13.2, "refractive_index_at_589_nm": 4.61, "refractive_index_at_589_nm_by_polarisation": {"at 13° from c": 4.01, "at 26° from a": 4.78, "along b": 4.99}, "birefringence_at_long_wavelengths": 0.245, "birefringence_at_589_nm": 0.977, "abbe_number": null, "onset_of_direct_absorption_at_1_per_μm_eV": 1.37, "onset_above_band_gap_eV": 0.58, "onset_of_direct_absorption_at_10_per_μm_eV": 1.67, "direct_absorption_at_589_nm_per_μm": 30, "efficiency_of_an_ideal_solar_cell_0.5_μm_thick_by_direct_absorption_percent": 15.2}, "ground_state": {"method": "r²SCAN", "program": "dft", "energy_above_hull_meV_per_atom": 66, "magnetic_order": "ferromagnetic", "kind_of_order_is_decided_in_this_method": false}, "notes_on_the_results": {"notes": ["The shift to HSE06's gap, of 0.81 eV, is probably set by d or f levels. It would then be false for the other transitions, and this spectrum far from the real one.", "Every transition is moved up by 0.81 eV, which makes the least direct gap 1.36 eV, as in HSE06. The band gap in HSE06 is 0.78 eV, and without phonons nothing is absorbed between the two.", "The transition across r²SCAN's least direct gap, at a point near k = (0.01, 0.25, 0), is weak: its Kane energy 2|p|²/m is 0.28 eV, as a mean over polarisations. The first transition at that point whose mean Kane energy is 1 eV or more lies 2.42 eV higher.", "Some polarisation reaches 1 per μm at 1.36 eV, and at 1.54 eV all of them do, a spread of 0.18 eV. The first polarisation lies at 44° from c and the last along b, 90° apart.", "Up to 8 eV, the mean ε₂, smoothed by 0.1 eV, has a peak of 17 at 2.4 eV.", "Light of 589 nm lies above the direct gap, so the index there is the real part of a complex one, which we haven't tested and which can change fast with the wavelength. The mean index doesn't rise from 656 nm to 486, where it is 4.32 and 3.70, so it has no Abbe number.", "Sunlight (AM1.5G) offers 55.6 mA/cm² above the band gap of 0.78 eV, of which a film 500 nm thick on a mirror, with no reflection at its front, absorbs 33.8 by direct transitions. With only the radiative loss of a perfect absorber with that gap, a film's efficiency would be 15.2%. With so indirect a gap a real film also absorbs with a phonon's help, as silicon does, and could be far more efficient. That is as uncertain as the absorption near the edge.", "The shift exceeds the gap that it corrects, so the strength of the absorption near the edge is uncertain. Where that absorption is strong, the index is uncertain too, even at long wavelengths. In a magnet one shift for all transitions is crude, and those within an ion's own shell, which colour many such crystals, are missing.", "If this gap lies between the filled and the empty d levels of Co, HSE06 may overstate it, since in pyrite it sets such levels over 1 eV farther apart than GW does (Zhang and Jiang, 2021, Front. Chem. 9, 747972). The onsets would then be too high, and the index too low.", "The remaining notes are on the crystal's structure and ground state.", "The magnetic order is undecided, since the lowest states are too close to rank with confidence.", "The gap depends on the order: in r²SCAN and on the same k-points, another state, with opposed spins and no net moment, has a gap that is 0.27 eV wider.", "Calculated moments can open a gap as narrow as this crystal's in one that is really a metal, as r²SCAN's do in TaSe₂, though a real gap may also be wider."]}, "run_times": {"this_property": ["HSE06 single point with band energies, 2 runs (10 atoms, 50 k-points, bands at 9 k-points, spin-polarised): 33 to 34 s each on 16 vCPUs (AMD EPYC).", "PBEsol+U single point, 6 runs (10 atoms, 18 k-points, spin-polarised): 6 to 10 s each on 4 vCPUs (AMD EPYC), summing to 50 s.", "PBEsol+U search for the lowest filling of the orbitals (10 atoms, 18 k-points, spin-polarised, light settings): 29 s on 4 vCPUs (AMD EPYC).", "r²SCAN single point with independent-particle optics (10 atoms, 288 k-points, 106 bands, k·p interpolation between the k-points, spin-polarised): 46 s on 16 vCPUs (AMD EPYC).", "r²SCAN single point with independent-particle optics (10 atoms, 288 k-points, 1 k-point for the optics, 34 empty bands, spin-polarised): 38 s on 16 vCPUs (AMD EPYC).", "Together these used 46 vCPU-minutes."]}}